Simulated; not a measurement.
{"formula": "Ca3Cu6Si2", "space_group": "Im-3m", "property": "relaxed structure and formation energy", "method": {"name": "r²SCAN", "program": "dft", "known_error": "On alloys and other crystals with few anions or none in our tests, it missed measured formation enthalpies by 0.05 eV per atom and volumes by 1.5% on average. Its competing phases and elements may have used any of our builds. Put on one zero, their energies agreed within 0.13 meV per atom in nine of ten, but about one magnetic run in fifty ended in another state."}, "notes": ["A learned potential took the relaxation's first steps, and DFT finished it. No distortion of lower symmetry was looked for, except any that an order of spins or orbitals brings, so the crystal may be unstable against one.", "In our tests the cohesive energies of 22 transition metals missed by 0.4 eV per atom on average, and a compound carries its elements' errors in proportion.", "The states at the Fermi level are averaged over about 0.1 eV.", "The formation energy is relative to fcc Ca, fcc Cu and diamond Si.", "Our list of phases has no other structure of this formula, so none was compared."], "values": {"formation_energy_eV_per_atom": -0.274, "energy_above_hull_meV_per_atom": 22, "cohesive_energy_eV_per_atom": 3.82, "band_gap_eV": 0.0, "states_at_fermi_level_per_eV_per_atom": 0.35, "unenhanced_sommerfeld_coefficient_mJ_per_K2_per_mol_of_atoms": 0.82, "density_g_per_cm3": 5.08, "volume_Å3_per_atom": 16.56, "magnetic_order": "antiferromagnetic", "kind_of_order_is_decided_in_this_method": true, "net_moment_μB_per_formula_unit": 0.0, "dimensions_of_bonding": 3, "is_polar": false, "nearest_neighbours_Å": {"Cu–Si": 2.46, "Ca–Cu": 2.94}, "neighbours": {"Ca": "8 Cu (4 at 2.94 and 4 at 2.99 Å), 4 Si at 3.19 Å and 4 Ca at 3.58 Å", "Cu": "2 Si at 2.46 Å, 6 Cu (4 at 2.60 and 2 at 3.08 Å) and 4 Ca (2 at 2.94 and 2 at 2.99 Å)", "Si": "6 Cu at 2.46 Å and 6 Ca at 3.19 Å [icosahedron]"}, "lowest_mixture_of_other_formulas": [{"formula": "CaCu2Si", "space_group": "P6_3/mmc", "share_of_atoms": 0.416, "formation_energy_eV_per_atom": -0.344, "structure_is_from": "Alexandria"}, {"formula": "CaCu5", "space_group": "P6/mmm", "share_of_atoms": 0.312, "formation_energy_eV_per_atom": -0.115, "structure_is_from": "the Materials Project"}, {"formula": "Ca3Cu2Si2", "space_group": "Pbcm", "share_of_atoms": 0.273, "formation_energy_eV_per_atom": -0.43, "structure_is_by_analogy": true}], "energy_above_that_mixture_meV_per_atom": 22}, "structure": {"cell": {"a": 8.999}, "sites": [["Ca", "12e", 0.2814, 0, 0], ["Cu", "24h", 0, 0.3287, 0.3287], ["Si", "8c", 0.25, 0.25, 0.25]], "relaxed_in": "r²SCAN", "before_relaxation": {"source": "a calculated one from the Alexandria database", "space_group": "Im-3m", "cell": {"a": 9.075}, "sites": [["Ca", "12e", 0.2796, 0, 0], ["Cu", "24h", 0, 0.3288, 0.3288], ["Si", "8c", 0.25, 0.25, 0.25]]}}, "notes_on_the_results": {"notes": ["The hull is built from a list of measured and predicted phases of these elements, in the same method. Most of those were relaxed by a learned potential and then loosely by DFT, which in a few left the potential's cell as it was. Unlike the crystal, the competing phases and elements weren't searched for opposed orders of spins that no one atom holds, which could lower some of them.", "The relaxed crystal is itself among the listed phases, one from Alexandria.", "Each spin is spread over several atoms or lies between them. The spin density's absolute value adds up to 0.48 μB per formula unit, and the moments within atomic spheres, without their signs, to 0.10. The state that counts as parallel spins has a net moment of 0.44 μB per formula unit. DFT often gives a metal weak moments that the real one lacks, so this one's may not be real."]}, "run_times": {"relaxation_and_ground_state": ["The learned potential PET-MAD, first guess at the structure, which DFT may not use (22 atoms): 13 s on 4 vCPUs (AMD EPYC).", "r²SCAN single point, 7 runs (22 atoms): from 16 s (5×5×5 k-mesh, light settings) to 50 s (108 k-points, spin-polarised, light settings) on 4 vCPUs (Intel Xeon), summing to 3.7 min.", "r²SCAN single point, 6 runs (spin-polarised): from 13 s (22 atoms, 7×7×7 k-mesh) to 2.9 min (44 atoms, 54 k-points, light settings) on 16 vCPUs, summing to 5.2 min.", "r²SCAN relaxation, 2 runs (22 atoms, 5×5×5 k-mesh, 4 steps): 18 s and 25 s (spin-polarised) on 16 vCPUs (Intel Xeon).", "r²SCAN single point, 11 runs (spin-polarised): from 30 s (22 atoms, 4×4×4 k-mesh, light settings) to 8.0 min (44 atoms, 128 k-points) on 4 vCPUs (Intel Xeon), summing to 36 min.", "r²SCAN single point, 2 runs (44 atoms, 500 k-points, spin-polarised): 1.7 to 2.4 min each on 16 vCPUs (Intel Xeon).", "r²SCAN single point with band energies (44 atoms, 128 k-points, bands at 36 k-points, spin-polarised): 86 s on 16 vCPUs (Intel Xeon).", "Together these used 5.7 vCPU-hours."]}}